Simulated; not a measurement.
{"material": "Ni(111) on Ta-ended TaN(0001) (ε-TaN structure)", "family": "metal films on conducting carbides and nitrides", "design": {"metal": "Ni(111)", "substrate": "epsilon-TaN(0001):Ta"}, "interface": "Ni(111) on Ta-ended TaN(0001) (ε-TaN structure)", "metal_structure": "fcc", "model": "A clean film on a clean face, at 0 K. It is strained to a common cell with at least six of its atoms to a layer, and never to a smaller one or a multiple of that, even where the two lattices match, so it usually meets the face at many different sites. The work of adhesion is the work to part them, or twice the metal's surface energy if that is less. The contact angle follows from it by the Young–Dupré equation.", "method": "r²SCAN+rVV10 with PAW at 450 eV, in the DFT code. The learned potential PET-MAD searched for the face's reconstruction and the film's placing, and DFT relaxed the lowest that it found, with the ceramic's lower half held and the film's outer layers rigid. There is no dipole correction. Each material's crystal and surface energy, and an insulator's band edges, were calculated once beforehand, and aren't among this design's timed runs.", "check_against_measurements": {"summary": "The work of adhesion was compared with published wetting, mostly read at second hand (Samsonov 1980, Xiao 1996, Nicholas 1998, Frage 2002, and others). Nearly all is of liquid drops, whose works were divided by 0.78, the median ratio of the liquids' measured tensions to the calculated surface energies. Only six pairs on these crystals were scored, too few for a verdict. Changes between Ag, Cu, Co and Ni on TiN were 0.89 J/m² off, against 1.68 for predicting none. The one change of substrate was 2.7 J/m² off, against a single doubtful angle for Co on ZrN, so the least change is supported only for a change of metal. On TiN and TiC, Ag, Cu, Co and Sn came out 0.5 to 1.2 J/m² too high. Pairs that reacted in the laboratory or were disputed were left out, though some are allowed here, such as Co on TiC. The angle was not scored, and the height is unchecked. Those six are all on the rock salt structure. Two that were found later, Cu on Mo₂C and Ag on Ti₂SnC, were missed by 0.1 and 0.2 J/m². The second was calculated to wet fully, so its value is just twice silver's surface energy. The other structures are unchecked, as are films of Sb, Bi and compounds.", "properties": {"work of adhesion": {"bar": "missed, with an error in a change of 1.30 J/m² where at most 0.45 was allowed, on 4 independent changes where 8 were needed", "least_change_taken_as_resolved": "1.5 J/m²"}}}, "warnings": ["This face's ending names its highest atoms, or an ionic crystal's highest cation, which needn't make up its whole outer plane.", "The pair was screened for reactions by a potential with no spin, which can miss this metal's."], "work_of_adhesion_J_per_m2": 4.94, "work_to_part_J_per_m2": 5.57, "work_to_part_before_sides_relax_J_per_m2": 6.35, "work_to_part_by_PET_MAD_J_per_m2": 5.77, "contact_angle_degrees": 0, "metal_surface_energy_J_per_m2": 2.47, "ceramic_surface_energy_mean_of_both_faces_J_per_m2": 3.96, "first_layer_above_highest_ceramic_atom_angstrom": 1.87, "first_layer_to_nearest_ceramic_atom": {"Ni–Ta": {"least_angstrom": 2.4, "mean_angstrom": 2.49}, "Ni–N": {"least_angstrom": 3.3, "mean_angstrom": 3.5}}, "in_the_top_angstrom_of_a_cell_of_the_bare_face": "2 Ta", "area_angstrom2": 70.0, "film_principal_strains": [0.017, 0.017], "angle_as_laid_between_film_shortest_in_plane_bond_and_face_shortest_repeat_degrees": 16.1, "k_mesh": [3, 3, 1], "crystals": ["TaN is indexed in P-62m, with a = 5.189 Å, c = 2.904 Å, as DFT relaxed it. It started from the Crystallography Open Database's entry 2106407, which PET-MAD relaxed first."], "structure_relaxed_by_PET_MAD": {"cell_angstrom": [[-7.784, -4.494, 0.0], [0.0, -8.988, 0.0], [0.0, 0.0, 26.011]], "elements": ["Ta", "Ta", "Ta", "N", "N", "N", "N", "N", "N", "N", "N", "N", "Ta", "Ta", "Ta", "Ta", "Ta", "Ta", "Ta", "Ta", "Ta", "N", "N", "N", "N", "N", "N", "N", "N", "N", "Ta", "Ta", "Ta", "Ta", "Ta", "Ta", "Ta", "Ta", "Ta", "N", "N", "N", "N", "N", "N", "N", "N", "N", "Ta", "Ta", "Ta", "Ta", "Ta", "Ta", "Ni", "Ni", "Ni", "Ni", "Ni", "Ni", "Ni", "Ni", "Ni", "Ni", "Ni", "Ni", "Ni", "Ni", "Ni", "Ni", "Ni", "Ni", "Ni", "Ni", "Ni", "Ni", "Ni", "Ni", "Ni", "Ni", "Ni", "Ni", "Ni", "Ni", "Ni", "Ni", "Ni", "Ni", "Ni", "Ni", "Ni", "Ni", "Ni", "Ni", "Ni", "Ni", "Ni", "Ni", "Ni", "Ni", "Ni", "Ni", "Ni", "Ni", "Ni", "Ni"], "positions_angstrom": [[-5.189, -8.988, 5.5], [-2.595, -4.494, 5.5], [-0.0, -0.0, 5.5], [-3.256, -8.988, 5.515], [-0.662, -4.494, 5.515], [-5.851, -4.494, 5.515], [-3.562, -6.168, 5.515], [-0.967, -1.674, 5.515], [-6.156, -10.662, 5.515], [-6.156, -7.314, 5.515], [-3.561, -2.82, 5.515], [-0.967, -7.314, 5.515], [-5.189, -5.992, 6.701], [-2.595, -1.498, 6.701], [-0.0, -5.992, 6.701], [-2.595, -7.49, 6.701], [-0.0, -2.996, 6.701], [-5.189, -2.996, 6.701], [-5.189, -8.988, 8.281], [-2.594, -4.494, 8.281], [0.0, 0.0, 8.281], [-3.151, -8.988, 8.281], [-0.557, -4.494, 8.281], [-5.746, -4.494, 8.281], [-3.613, -6.259, 8.281], [-1.019, -1.765, 8.281], [-6.208, -10.752, 8.281], [-6.208, -7.223, 8.281], [-3.613, -2.729, 8.281], [-1.019, -7.223, 8.281], [-5.184, -5.991, 9.726], [-2.598, -1.506, 9.726], [-0.008, -5.987, 9.726], [-2.592, -7.486, 9.725], [-0.007, -2.994, 9.725], [-5.19, -3.001, 9.726], [-5.192, -8.99, 11.236], [-2.598, -4.496, 11.297], [-0.003, -0.001, 11.27], [-3.167, -8.997, 11.161], [-0.573, -4.476, 11.215], [-5.758, -4.503, 11.183], [-3.594, -6.256, 11.216], [-1.024, -1.752, 11.184], [-6.212, -10.738, 11.161], [-6.196, -7.232, 11.16], [-3.624, -2.752, 11.217], [-1.009, -7.229, 11.182], [-5.188, -5.994, 12.628], [-2.6, -1.505, 12.629], [-7.792, -10.483, 12.627], [-2.569, -7.545, 12.626], [0.026, -2.947, 12.626], [-5.254, -11.986, 12.627], [-11.97, -15.61, 14.607], [-14.176, -17.886, 14.434], [-8.398, -14.748, 14.44], [-14.04, -20.286, 14.638], [-9.787, -16.732, 14.395], [-7.539, -17.787, 14.606], [-12.977, -13.489, 13.721], [-11.763, -18.09, 14.402], [-9.595, -19.127, 14.399], [-6.558, -11.012, 14.638], [-11.64, -20.54, 14.605], [-8.562, -12.336, 14.426], [-10.545, -13.655, 14.638], [-13.321, -14.834, 16.575], [-7.383, -12.139, 16.556], [-9.169, -13.813, 16.56], [-6.827, -14.522, 16.557], [-10.863, -15.558, 16.584], [-8.532, -16.29, 16.45], [-13.976, -21.512, 16.575], [-12.783, -17.224, 16.449], [-10.386, -17.986, 16.482], [-8.047, -18.788, 16.581], [-12.253, -19.61, 16.583], [-9.847, -11.455, 16.446], [-11.65, -13.114, 16.572], [-6.595, -9.343, 18.51], [-8.391, -11.072, 18.51], [-10.187, -12.8, 18.51], [-7.792, -13.491, 18.51], [-11.984, -14.528, 18.51], [-9.589, -15.22, 18.51], [-7.194, -15.911, 18.51], [-13.78, -16.257, 18.51], [-11.385, -16.948, 18.51], [-8.99, -17.639, 18.51], [-13.181, -18.676, 18.51], [-10.786, -19.368, 18.51], [-12.582, -21.096, 18.51], [-12.383, -15.911, 20.511], [-14.179, -17.639, 20.511], [-8.192, -14.874, 20.511], [-13.58, -20.059, 20.511], [-9.988, -16.602, 20.511], [-7.593, -17.294, 20.511], [-12.982, -13.491, 20.511], [-11.784, -18.331, 20.511], [-9.389, -19.022, 20.511], [-6.994, -10.726, 20.511], [-11.185, -20.75, 20.511], [-8.79, -12.454, 20.511], [-10.587, -14.183, 20.511]]}, "structure_relaxed_by_DFT": {"cell_angstrom": [[-7.784, -4.494, 0.0], [0.0, -8.988, 0.0], [0.0, 0.0, 26.011]], "elements": ["Ta", "Ta", "Ta", "N", "N", "N", "N", "N", "N", "N", "N", "N", "Ta", "Ta", "Ta", "Ta", "Ta", "Ta", "Ta", "Ta", "Ta", "N", "N", "N", "N", "N", "N", "N", "N", "N", "Ta", "Ta", "Ta", "Ta", "Ta", "Ta", "Ta", "Ta", "Ta", "N", "N", "N", "N", "N", "N", "N", "N", "N", "Ta", "Ta", "Ta", "Ta", "Ta", "Ta", "Ni", "Ni", "Ni", "Ni", "Ni", "Ni", "Ni", "Ni", "Ni", "Ni", "Ni", "Ni", "Ni", "Ni", "Ni", "Ni", "Ni", "Ni", "Ni", "Ni", "Ni", "Ni", "Ni", "Ni", "Ni", "Ni", "Ni", "Ni", "Ni", "Ni", "Ni", "Ni", "Ni", "Ni", "Ni", "Ni", "Ni", "Ni", "Ni", "Ni", "Ni", "Ni", "Ni", "Ni", "Ni", "Ni", "Ni", "Ni", "Ni", "Ni", "Ni", "Ni"], "positions_angstrom": [[-5.189, -8.988, 5.5], [-2.595, -4.494, 5.5], [-0.0, -0.0, 5.5], [-3.256, -8.988, 5.515], [-0.662, -4.494, 5.515], [-5.851, -4.494, 5.515], [-3.562, -6.168, 5.515], [-0.967, -1.674, 5.515], [-6.156, -10.662, 5.515], [-6.156, -7.314, 5.515], [-3.561, -2.82, 5.515], [-0.967, -7.314, 5.515], [-5.189, -5.992, 6.701], [-2.595, -1.498, 6.701], [-0.0, -5.992, 6.701], [-2.595, -7.49, 6.701], [-0.0, -2.996, 6.701], [-5.189, -2.996, 6.701], [-5.189, -8.988, 8.281], [-2.594, -4.494, 8.281], [0.0, 0.0, 8.281], [-3.151, -8.988, 8.281], [-0.557, -4.494, 8.281], [-5.746, -4.494, 8.281], [-3.613, -6.259, 8.281], [-1.019, -1.765, 8.281], [-6.208, -10.752, 8.281], [-6.208, -7.223, 8.281], [-3.613, -2.729, 8.281], [-1.019, -7.223, 8.281], [-5.185, -5.991, 9.702], [-2.596, -1.501, 9.702], [-0.002, -5.989, 9.702], [-2.588, -7.49, 9.701], [-0.003, -2.99, 9.702], [-5.192, -3.002, 9.702], [-5.189, -8.988, 11.222], [-2.594, -4.493, 11.304], [0.001, 0.0, 11.301], [-3.162, -8.994, 11.143], [-0.566, -4.478, 11.174], [-5.757, -4.503, 11.158], [-3.594, -6.257, 11.173], [-1.02, -1.75, 11.16], [-6.208, -10.74, 11.143], [-6.197, -7.229, 11.143], [-3.622, -2.745, 11.174], [-1.005, -7.228, 11.158], [-5.17, -5.992, 12.591], [-2.604, -1.515, 12.592], [-7.794, -10.469, 12.592], [-2.573, -7.523, 12.589], [0.019, -2.96, 12.59], [-5.23, -11.986, 12.59], [-12.043, -15.615, 14.623], [-14.189, -17.838, 14.419], [-8.352, -14.754, 14.426], [-13.981, -20.244, 14.626], [-9.814, -16.705, 14.414], [-7.509, -17.716, 14.624], [-12.977, -13.482, 13.745], [-11.768, -18.122, 14.416], [-9.56, -19.108, 14.417], [-6.616, -10.981, 14.625], [-11.59, -20.596, 14.623], [-8.597, -12.364, 14.418], [-10.54, -13.721, 14.623], [-13.342, -14.833, 16.577], [-7.384, -12.132, 16.556], [-9.167, -13.814, 16.557], [-6.818, -14.516, 16.556], [-10.878, -15.563, 16.579], [-8.539, -16.271, 16.469], [-13.962, -21.487, 16.576], [-12.788, -17.238, 16.466], [-10.384, -17.982, 16.493], [-8.042, -18.763, 16.578], [-12.232, -19.619, 16.579], [-9.825, -11.448, 16.467], [-11.631, -13.13, 16.574], [-6.592, -9.341, 18.518], [-8.389, -11.069, 18.518], [-10.185, -12.797, 18.518], [-7.79, -13.489, 18.518], [-11.981, -14.526, 18.518], [-9.586, -15.217, 18.518], [-7.191, -15.908, 18.518], [-13.777, -16.254, 18.518], [-11.382, -16.946, 18.518], [-8.987, -17.637, 18.518], [-13.178, -18.674, 18.518], [-10.784, -19.365, 18.518], [-12.58, -21.094, 18.518], [-12.38, -15.908, 20.519], [-14.176, -17.637, 20.519], [-8.189, -14.872, 20.519], [-13.578, -20.057, 20.519], [-9.985, -16.6, 20.519], [-7.59, -17.291, 20.519], [-12.979, -13.489, 20.519], [-11.782, -18.328, 20.519], [-9.387, -19.02, 20.519], [-6.992, -10.723, 20.519], [-11.183, -20.748, 20.519], [-8.788, -12.452, 20.519], [-10.584, -14.18, 20.519]]}, "work_of_adhesion_is_capped": "The calculated work to part is larger than the metal's own work of cohesion, so the work of adhesion is the latter. The work to part is the interface's, and a margin of under about 0.1 J/m² doesn't settle which would break first.", "run_times": ["search of a film's placings with PET-MAD (106 atoms): 75 s on 16 vCPUs (AMD EPYC).", "r²SCAN+rVV10 relaxation of a slab (106 atoms): 353 s on 60 vCPUs (AMD EPYC).", "r²SCAN+rVV10 relaxation of a slab, 4 runs (52 to 54 atoms): 60 to 1,256 s each on 16 vCPUs (AMD EPYC, Intel Xeon)."]}